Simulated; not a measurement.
{"formula": "YCu2Ga3", "space_group": "C2/m", "property": "plasma frequency and Fermi velocity", "method": {"name": "r²SCAN", "program": "The DFT code and BoltzTraP2 26.3.1", "known_error": "In our tests on 28 metals, its plasma frequencies missed the measured ones by 13% in the median and were mostly too high, most of all in the magnets Fe and FeSn, at 1.7 and 2.6 times the measured."}, "notes": ["BoltzTraP2 interpolated the bands from 1602 irreducible k-points. The sums over the Fermi surface are at 300 K, without spin–orbit coupling. The plasma frequency is Drude's, unscreened. All electrons are taken to have one mean free path λ, which isn't calculated. Correlations that make electrons heavier are left out."], "values": {"plasma_frequency_eV": 4.54, "rms_fermi_velocity_1e5_m_per_s": 7.05, "resistivity_times_mean_free_path_1e-16_ohm_m2": 18.1, "lowest_plasma_frequency_eV": 3.56, "highest_plasma_frequency_eV": 5.61, "resistivity_times_mean_free_path_along_best_axis_1e-16_ohm_m2": 12.3, "resistivity_times_mean_free_path_along_worst_axis_1e-16_ohm_m2": 28.8}, "structure": {"cell": {"a": 15.972, "b": 4.025, "c": 9.571, "beta": 104.38}, "sites": [["Y", "2a", 0, 0, 0], ["Y", "4i", 0.1536, 0, 0.705], ["Cu", "4i", 0.2061, 0, 0.0862], ["Cu", "4i", 0.3532, 0, 0.5462], ["Cu", "4i", 0.489, 0, 0.2354], ["Ga", "2d", 0, 0.5, 0.5], ["Ga", "4i", 0.051, 0, 0.3557], ["Ga", "4i", 0.2188, 0, 0.3628], ["Ga", "4i", 0.3538, 0, 0.0613], ["Ga", "4i", 0.3647, 0, 0.8088]], "relaxed_in": "r²SCAN", "starting_structure": "a calculated one from the Alexandria database"}, "ground_state": {"method": "r²SCAN", "program": "dft", "energy_above_hull_meV_per_atom": 34, "magnetic_order": "none"}, "notes_on_the_results": {"notes": ["The plasma frequency is 5.61 eV along b, 4.21 normal to the ab plane and 3.56 along a, with a root mean square of 4.54. On their own k-mesh, these sums have 0.26 states per eV and atom at the Fermi level.", "The resistivity times λ is 12.3 × 10⁻¹⁶ Ω m² along b, 19.9 at 16° from the normal to the ab plane and 28.8 at 16° from a, with a harmonic mean of 18.1."]}, "run_times": {"this_property": ["r²SCAN single point with band energies, 8 runs (18 atoms, 160 k-points): from 18 s (bands at 82 k-points) to 1.7 min (bands at 551 k-points) on 16 vCPUs, summing to 6.5 min.", "BoltzTraP2, band interpolation and Boltzmann transport, 4 runs (18 atoms, 9 bands): from 7 s (82 irreducible k-points) to 20 s (1,602 irreducible k-points) on 4 vCPUs (AMD EPYC), summing to 44 s.", "Together these used 1.8 vCPU-hours."]}}